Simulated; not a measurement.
{"formula": "MoO2F2", "space_group": "Cmcm", "property": "effective masses", "method": {"name": "r²SCAN+rVV10 without spin–orbit coupling or phonons, as the bare bands' conductivity masses, averaged over each edge's carriers at 300 K", "program": "The DFT code and BoltzTraP2 26.3.1", "known_error": "In our tests against HSE06 with spin–orbit coupling, r²SCAN's mean masses were 8% off for the electrons of 12 semiconductors and 13% off for the holes of nine, which were mostly too light."}, "notes": ["The layers lie in the ab plane.", "A carrier's mass is the harmonic mean over directions.", "The distance to the next band is the least at one k-point, among the states within 0.1 eV of the edge.", "Values are capped at 50 mₑ. A heavier mass is only rough, and the interpolation's noise can make it far too light.", "Coordinates of k are in the reciprocal axes of the conventional cell.", "The remaining notes are on the crystal's structure and ground state.", "In a wide-gap oxide of Ti, V, Nb, Ta, Mo or W, the gap in r²SCAN+rVV10 is typically 0 to 15% below the measured edge of absorption, by our tests."], "values": {"electron_mass_mₑ": 1.0, "electron_masses_by_direction_mₑ": {"along a": 0.66, "along b": 0.67, "along c": "over 50"}, "electron_mass_within_layers_mₑ": 0.67, "electron_density_of_states_mass_mₑ": 5.1, "effective_density_of_conduction_states_at_300_K_per_cm3": 2.9e+20, "conduction_bottom_at": "near k = (0.23, 0, 0.39)", "distance_to_the_next_conduction_band_eV": 0.0, "hole_mass_mₑ": 1.8, "hole_masses_by_direction_mₑ": {"along a": 1.1, "along b": 1.3, "along c": "over 50"}, "hole_mass_within_layers_mₑ": 1.2, "hole_density_of_states_mass_mₑ": 5.3, "effective_density_of_valence_states_at_300_K_per_cm3": 3e+20, "valence_top_at": "zone-boundary point k = (0, 1, 0)", "distance_to_the_next_valence_band_eV": 0.0}, "structure": {"cell": {"a": 5.517, "b": 5.593, "c": 8.182}, "sites": [["Mo", "4c", 0, 0.1663, 0.25], ["O", "8g", 0.2439, 0.9768, 0.25], ["F", "8f", 0, 0.2543, 0.0318]], "relaxed_in": "r²SCAN+rVV10", "starting_structure": "a calculated one from the Alexandria database"}, "ground_state": {"method": "r²SCAN+rVV10", "program": "dft", "energy_above_hull_meV_per_atom": 0, "magnetic_order": "none"}, "notes_on_the_results": {"notes": ["Electrons, whose edge lies at a point near k = (0.23, 0, 0.39): 0.66 mₑ along a, 0.67 along b and 270 along c, with a harmonic mean of 1.00. Within the layers the mass runs from 0.66 mₑ along a to 0.67 along b, with a harmonic mean of 0.67. Their density-of-states mass, with all bands and valleys, is 5.11 mₑ. Two bands meet at the edge.", "Holes, whose edge lies at the zone-boundary point k = (0, 1, 0): 1.06 mₑ along a, 1.33 along b and 20000 along c, with a harmonic mean of 1.77. Within the layers the mass runs from 1.06 mₑ along a to 1.33 along b, with a harmonic mean of 1.18. Their density-of-states mass, with all bands and valleys, is 5.27 mₑ. Two bands meet at the edge."]}, "run_times": {"this_property": ["r²SCAN+rVV10 single point with band energies, 3 runs (10 atoms, 64 k-points): from 6 s (bands at 2 k-points) to 10 s (bands at 86 k-points) on 4 vCPUs (AMD EPYC), summing to 23 s.", "r²SCAN+rVV10 single point with band energies, 4 runs (10 atoms, 64 k-points): from 6 s to 10 s (both of those: bands at 320 k-points) on 16 vCPUs (AMD EPYC), summing to 30 s.", "BoltzTraP2, band interpolation and Boltzmann transport (10 atoms, 8 bands, 593 irreducible k-points): 28 s on 4 vCPUs (Intel Xeon).", "Together these used 11 vCPU-minutes."]}}